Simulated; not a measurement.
{"formula": "Zn2Sn2AsP3", "space_group": "C2", "property": "point defect", "of": {"defect": "P on As's site"}, "method": {"name": "HSE06 supercell at one k-point, with the atoms held where r²SCAN left them after a search in PBEsol, and corrected for its size", "program": "VASP 6.6.1, with our DFT code for the band gap and the permittivities, and pydefect 0.10.1 for the correction"}, "notes": ["Charges from +2 to −2 were calculated, in a supercell of 48 atoms whose images lie 10.7 Å apart. There, at one mean-value k-point, away from Γ, VASP relaxed 16 defect structures with PBEsol, and then, with r²SCAN, the best at each charge that the defect held. A relaxation stops, often at its first step in the second functional, once it is predicted to gain under 4 meV more in the first or 8 meV in the second, and that gain is counted. One that runs out of steps may have up to 50 meV left. The size correction (after Kumagai and Oba) uses a static permittivity of 13.2 to 13.7 by axis.", "An electron that might trap itself beside it wasn't sought. Only the nearest neighbours are listed, so longer bonds may be left out."], "structure": {"cell": {"a": 12.781, "b": 5.695, "c": 5.71, "beta": 116.55}, "sites": [["Zn", "4c", 0.1293, 0, 0.8695], ["Sn", "4c", 0.1256, 0.512, 0.379], ["As", "2a", 0, 0.229, 0], ["P", "2b", 0, 0.7797, 0.5], ["P", "4c", 0.2501, 0.2582, 0.7693]], "relaxed_in": "r²SCAN", "starting_structure": "a calculated one from the Open Quantum Materials Database"}, "values": {"host_band_gap_eV": 1.39, "stable_charges": [0], "transition_levels": []}, "ground_state": {"method": "r²SCAN", "program": "our DFT code", "energy_above_hull_meV_per_atom": 3, "magnetic_order": "none"}, "notes_on_the_results": {"notes": ["VASP then ran HSE06 on one of the defect's structures and on the perfect cell, with the atoms held. Those are the states that were stable in r²SCAN or might become so, and the hybrid hasn't tested any other charge. The valence-band top is the perfect cell's highest level, moved by r²SCAN's step from its k-point to the true top, and the gap of 1.4 eV is HSE06's by our DFT code. These values leave out spin–orbit coupling, which narrows the ground state's gap by 0.04 eV.", "The defect is neutral at every Fermi level, with no level found in the gap. No positive state was found to be stable in the gap. No negative state was found to be stable in the gap.", "Counting from the valence-band top, the study from r²SCAN's energies, in the same gap, has no level in the gap.", "At a charge of 0, it has 2 Zn at 2.39 Å and 2 Sn at 2.53 Å, where As had 2 Zn at 2.47 Å and 2 Sn at 2.60 Å.", "The remaining notes are on the crystal's structure and ground state.", "At its size, the gap in r²SCAN is typically 20 to 40% too narrow, by our tests, and can be under half the real one."], "on_the_method": {"known_error": "This sort of defect wasn't checked systematically, but donors' levels deeper than 0.1 eV were 0.3 eV from measured ones on average, and anion vacancies' 0.5 eV."}}, "run_times": {"this_property": ["Our DFT code, r²SCAN single point (8 atoms, 48 k-points): 13 s on 4 vCPUs (Intel Xeon Platinum 8488C).", "Our DFT code, HSE06 single point with band energies (8 atoms, 75 k-points, bands at 3 k-points): 86 s on 16 vCPUs (Intel Xeon).", "Our DFT code, r²SCAN single point with band energies (8 atoms, 5×5×5 k-mesh, bands at 4 k-points): 14 s on 4 vCPUs (Intel Xeon).", "Our DFT code, r²SCAN DFPT Γ-point phonons, permittivity and Born charges with their ground state (8 atoms, 128 k-points, 9×9×9 k-mesh for the density and further k-points of its own for the field's response): 2.2 min on 16 vCPUs (AMD EPYC).", "pydefect, finite-size charge corrections, 15 runs: 2 s each on 4 vCPUs (AMD EPYC), summing to 30 s.", "Its runs, timed or not, include those on the perfect crystal, and the semilocal search for the defect's structures."]}}